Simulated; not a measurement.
{"formula": "Bi3(TeO6)(BO3)", "space_group": "P6_3", "property": "the band gap in LAK, TASK, mTASK or HLE17, semilocal stand-ins for a hybrid", "method": {"name": "a meta-GGA made for gaps, starting from the crystal as relaxed in r²SCAN", "program": "VASP 6.6.1", "settings": {"functional": "HLE17"}, "run_in": "HLE17", "in_general": "Each meta-GGA is self-consistent on the ground state's structure and magnetic order, without spin–orbit coupling. Against measured gaps, our mean signed errors for s–p semiconductors and for insulators over 4.5 eV were: TASK +0.1 and −0.5 eV, mTASK +0.4 and +0.5, LAK −0.2 and −2.4, HLE17 −0.3 and −1.7, and r²SCAN −0.6 and −2.5. All were low for oxides with empty d shells, and TASK averaged −0.7 in oxides and fluorides. VASP gives the levels, and our own scripts find the band edges. Any check in GPAW calls Libxc through a wrapper of our own for LAK and HLE17, and makes some of its PAW files afresh.", "caveats": ["HLE17's authors scaled its exchange and correlation empirically, partly to match semiconductors' measured band gaps, and this crystal may have been among those used."]}, "values": {"band_gap_in_HLE17_in_eV": 3.25, "excess_of_the_least_direct_gap_over_the_band_gap_in_HLE17_in_eV": 0.15}, "structure": {"cell": {"a": 8.798, "c": 5.87}, "sites": [["Bi", "6c", 0.0491, 0.3466, 0], ["B", "2a", 0, 0, 0.1851], ["Te", "2b", "1/3", "2/3", 0.5275], ["O", "6c", 0.079, 0.1799, 0.6798], ["O", "6c", 0.1249, 0.5842, 0.7161], ["O", "6c", 0.2141, 0.7538, 0.3395]], "relaxed_in": "r²SCAN", "starting_structure": "a measured one from the Crystallography Open Database"}, "notes_on_the_results": {"notes": ["Band gap in HLE17, by VASP, on the structure that r²SCAN gave: 3.25 eV, indirect, from a point near k = (0, 0, 0.17) to a point near k = (0, 0, 0.38). At their nearest, the two edges' k-points lie 0.23 Å⁻¹ apart. The least direct gap is 3.40 eV, at a point near k = (0, 0, 0.29). Here k is in the reciprocal axes of the conventional cell.", "Band gap in r²SCAN itself, by our DFT code in the ground state: 3.33 eV, indirect, from a point near k = (0, 0, 0.16) to Γ."]}, "run_times": {"this_calculation": ["VASP, HLE17 ground state and band-edge search (28 atoms, 36 k-points): 18 min on 16 vCPUs (AMD EPYC)."]}}